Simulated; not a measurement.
{"formula": "CaLaRh4Ge4", "space_group": "P4/mmm", "property": "orbital make-up of the electronic states", "method": {"name": "r²SCAN, with Löwdin's projections of the states", "program": "our DFT code", "known_error": "In our tests on 61 crystals, our DFT code and VASP agreed within 0.05 eV on a centre and 1 point on a share nine times in ten, but another choice of orbitals often changes a share by 10 to 60% of itself, and typically moves a centre by 0.1 eV, or by 0.3 for an early metal's d and 0.7 for a metal's p."}, "notes": ["Our DFT code projects the states on free atoms' orbitals, made orthogonal by Löwdin's method, and our own script averages over energy, so counts and shares are approximate.", "A shell's centre is the mean energy of the middle 80% of its filled states, over all its element's atoms, and its marks are the means around their 10% and 90% points. Its count includes its share of the bonds, so a formally empty shell has one too.", "Energies are from the Fermi level, and states are counted down to −12 eV, or −17 for La 5d, Ge 4s and Ge 4p. A shell may have gaps between its marks, so its centre is a mean and needn't be a level. Weight in a distant band can pull a mark far out, and the centre too.", "Densities of states are of both spins, and are converged to about 5%, except beside narrow peaks and in dips. Those at the Fermi level are averaged over about 0.1 eV, so beside a steep edge they take in its tail.", "The rest of the states lies in shells that aren't named, such as most elements' outer s, or in no orbital, as between the atoms. Most metals' empty p shells aren't projected on, so their neighbours' counts and shares take in part of that weight.", "The empty d shell of Ca is projected on for the shares, and not for the counts.", "The d shells of Ca and La are wide enough to take in part of the neighbours' states, so their weight in the filled states and at the Fermi level can be too high.", "The f shell of La is empty in the free atom, so its count is mixed in from other states, and its weight in the filled states and at the Fermi level depends much on the projection."], "values": {"filled_shells": {"La 5d": {"electrons_per_atom": 2.1, "centre_eV": -2.97, "lower_mark_eV": -8.2, "upper_mark_eV": -0.3}, "La 4f": {"electrons_per_atom": 0.2, "centre_eV": -2.22, "lower_mark_eV": -5.6, "upper_mark_eV": -0.3}, "Rh 4d": {"electrons_per_atom": 8.4, "centre_eV": -3.06, "lower_mark_eV": -5.0, "upper_mark_eV": -1.5}, "Ge 4s": {"electrons_per_atom": 1.4, "centre_eV": -9.38, "lower_mark_eV": -10.7, "upper_mark_eV": -4.4}, "Ge 4p": {"electrons_per_atom": 2.8, "centre_eV": -3.68, "lower_mark_eV": -5.9, "upper_mark_eV": -1.0}}, "states_at_the_fermi_level_per_eV_per_atom": 0.45, "mean_states_per_eV_per_atom_in_ranges_from_the_fermi_level": {"−1.5 to 0 eV": 0.41, "−0.3 to 0 eV": 0.41, "0 to 0.3 eV": 0.52, "0 to 1.5 eV": 0.57}, "shares_at_the_fermi_level_percent": {"Rh 4d": 37, "La 5d": 23, "Ge 4p": 22, "Ca 3d": 7, "Ge 4s": 2, "La 4f": 1, "the rest": 8}, "states_at_the_fermi_level_per_eV_per_atom_of_its_element": {"Ca 3d": 0.3, "La 5d": 1.05, "La 4f": 0.063, "Rh 4d": 0.41, "Ge 4s": 0.027, "Ge 4p": 0.25}}, "structure": {"cell": {"a": 4.166, "c": 10.524}, "sites": [["Ca", "1a", 0, 0, 0], ["La", "1d", 0.5, 0.5, 0.5], ["Rh", "4i", 0, 0.5, 0.2468], ["Ge", "2g", 0, 0, 0.3683], ["Ge", "2h", 0.5, 0.5, 0.1231]], "relaxed_in": "r²SCAN", "starting_structure": "a calculated one, made by putting other elements into a structure from the Materials Project or the Crystallography Open Database and relaxing it with the learned potential PET-OMat"}, "ground_state": {"method": "r²SCAN", "program": "our DFT code", "energy_above_hull_meV_per_atom": 7, "magnetic_order": "none"}, "notes_on_the_results": {"notes": ["Within 1.5 eV of the Fermi level the density of states, per eV and atom and averaged over about 0.1 eV, is highest (0.82) at +0.75 eV. It stays above half of that from −0.18 to +1.33 eV. Within 1.5 eV of the Fermi level it is lowest (0.27) at −0.45 eV."]}, "run_times": {"this_property": ["Our DFT code, r²SCAN single point with density of states, 2 runs (10 atoms, 324 k-points, 1,792-point k-mesh for the density of states): 20 s each on 16 vCPUs (AMD EPYC).", "Of these, the runs added for the analysis of the shells (methods run: r²SCAN) used 5.3 vCPU-minutes.", "Of these, the runs added for the analysis of the Fermi level (methods run: r²SCAN) used 5.3 vCPU-minutes.", "A calculation may also rest on runs that weren't added for it."]}}